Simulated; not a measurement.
{"formula": "TeO2", "space_group": "P4_12_12", "property": "a dopant's or impurity's charge states, levels and formation energy", "of": {"defect": "C on Te's site"}, "series": ["Guests on Te's site in TeO2 (P4_12_12)", "C on Te's site in different crystals"], "results": {"r²SCAN": {"method": {"name": "r²SCAN supercell at one k-point, searched from several starting structures in PBEsol, corrected for its size, and set against HSE06's band edges", "program": "VASP 6.6.1 for the supercells and the alignment of the band edges, and our DFT code for the host's permittivities, gap in HSE06 and competing phases, with our own scripts for the search, the relaxations and the size correction", "known_error": "As it's run here, against 16 measured levels of s and p elements on a site (12 in Si or Ge), this method was 0.09 eV off on average, or 7% of the gap (34% at worst), where guessing mid-gap is 31% off. That passed our mark. It gave no value for 2 more. The tests of the method as it's run here weren't blind: the calculation, and our rules for which values count, were refined after results on those cases had been seen, though nothing was fitted to them. Formation energies were checked only for 8 interstitial 3d metals in Si, and were 0.43 eV (16%) from measured ones on average, and mostly too low.", "formation_energies": "They are VASP's, and aren't shifted to our DFT code's, since no repeat in that code gave one. Only one of the host's elements is set by our DFT code's formation energy of the host. VASP's PAW files here are lighter, and on 247 binary compounds such files' formation energies differed from our DFT code's by 2% on average, but by up to 0.6 eV an ion in oxides."}, "values": {"stable_charges": null, "transition_levels": null, "formation_energy_with_fermi_level_at_valence_band_top_eV": null, "formation_energy_with_fermi_level_in_mid_gap_eV": null}}, "HSE06": {"method": {"name": "HSE06 supercell at one k-point, with the atoms relaxed from where r²SCAN left them after a search in PBEsol, and corrected for its size", "program": "Our DFT code, after the semilocal runs in VASP 6.6.1, with our own scripts for the search, the relaxations and the size correction", "known_error": "As it's run here, against 18 measured levels of s and p elements on a site (13 in Si or Ge), this method was 0.08 eV off on average, or 9% of the gap (36% at worst), and mostly too high, where guessing mid-gap is 32% off. That passed our mark. The tests of the method as it's run here weren't blind: the calculation, and our rules for which values count, were refined after results on those cases had been seen, though nothing was fitted to them."}, "values": {"stable_charges": null, "transition_levels": null}}, "DD-RSH-CAM": {"method": {"name": "DD-RSH-CAM supercell at one k-point, with the atoms relaxed from where r²SCAN left them after a search in PBEsol, and corrected for its size", "program": "Our DFT code, after the semilocal runs in VASP 6.6.1, with our own scripts for the search, the relaxations and the size correction", "known_error": "As it's run here, against 16 measured levels of s and p elements on a site (13 in Si or Ge), this method was 0.10 eV off on average, or 10% of the gap (42% at worst), and mostly too high, where guessing mid-gap is 31% off. That passed our mark. It gave no value for 2 more. The tests of the method as it's run here weren't blind: the calculation, and our rules for which values count, were refined after results on those cases had been seen, though nothing was fitted to them."}, "values": {"stable_charges": null, "transition_levels": null}}}, "agreement": "No functional gave this defect settled charges or levels, so there are none to compare.", "explaining_quantities": {"about": "These are for the first supercell, and the charges that came out stable, except those whose energy is only an estimate. Each functional relaxes from the last one's structure, and stops once it's predicted to gain under 8 meV more (16 in r²SCAN, after its first step), so distances may be a few hundredths of an Å off its own minimum, or still the last one's. One k-point can split bonds that should be equal, by as much as 6% for a soft centre in a narrow gap, and so a splitting of that size doesn't show a real distortion. A guest's move off its site may be false too. Orbitals are Kohn–Sham ones at the supercell's one k-point, which misses the band edges, and count from that functional's own valence-band top with no correction for the cell's charge, so they aren't transition levels. The nearest atoms needn't all be bonded.", "host_band_edges_on_r²SCAN's_structure_with_the_mean_potentials_aligned": {"r²SCAN": {"valence_band_top_eV": 0.0, "conduction_band_bottom_eV": 3.41}, "HSE06": {"valence_band_top_eV": -0.56, "conduction_band_bottom_eV": 3.61}}, "r²SCAN": {"moments_and_shares": "within VASP's atomic spheres", "nearest_atoms_of_the_replaced_atom_Å": {"O": [1.88, 1.88, 2.12, 2.12]}, "by_charge": {"+2": {"is_settled": false, "nearest_atoms_Å": {"O": [1.25, 1.27, 1.41, 2.31]}, "guest_off_its_site_Å": 0.57, "largest_move_of_a_host_atom_Å": 2.1, "the_cell's_moment_μB": 0, "highest_filled_orbital": {"eV": 0.04, "percent_on_the_guest": 0}, "lowest_empty_orbital": {"eV": 3.22, "percent_on_the_guest": 0}}, "0": {"is_settled": false, "nearest_atoms_Å": {"O": [1.25, 1.27, 1.36, 3.04]}, "guest_off_its_site_Å": 1.31, "largest_move_of_a_host_atom_Å": 0.7, "the_cell's_moment_μB": 0, "highest_filled_orbital": {"eV": 0.12, "percent_on_the_guest": 0}, "lowest_empty_orbital": {"eV": 3.58, "percent_on_the_guest": 1}}, "-2": {"is_settled": false, "nearest_atoms_Å": {"O": [1.24, 1.25, 1.37, 2.99]}, "guest_off_its_site_Å": 1.25, "largest_move_of_a_host_atom_Å": 0.88, "the_cell's_moment_μB": 0, "highest_filled_orbital": {"eV": 1.46, "percent_on_the_guest": 1}, "lowest_empty_orbital": {"eV": 3.15, "percent_on_the_guest": 2}}}}}, "structure": {"host": {"relaxed_in": "r²SCAN", "relaxed_by": "our DFT code", "cell": {"a": 4.844, "c": 7.703}, "sites": [["Te", "4a", 0.0299, 0.0299, 0], ["O", "8b", 0.1388, 0.2619, 0.1841]], "starting_structure": "a measured one from the Crystallography Open Database"}, "defect_in_r²SCAN": {"supercell_vectors_Å": [[-9.689, 0.0, 0.0], [0.0, -9.689, 0.0], [-4.844, -4.844, 7.703]], "the_16_nearest_atoms_from_the_guest_by_charge_Å": {"+2, not settled": [["O", 0.83, 0.12, -0.92], ["O", 0.14, -0.56, 1.14], ["O", -1.3, 0.54, -0.12], ["O", -1.3, 1.44, -1.26], ["O", -1.45, -1.3, -2.48], ["O", 0.87, 3.19, 0.58], ["Te", 1.96, 2.12, -1.83], ["Te", 1.66, 2.4, 2.07], ["O", -2.34, -0.79, 2.61], ["O", 3.2, 1.64, -0.51], ["Te", 1.48, -2.46, 2.26], ["O", -1.69, -3.26, -0.51], ["Te", 1.9, -2.8, -1.73], ["O", 2.72, -0.86, 2.57], ["Te", -1.05, -0.28, 3.83], ["O", 0.19, -1.95, 3.5]], "0, not settled": [["O", 0.06, 0.35, -1.2], ["O", -0.21, 0.72, 1.02], ["O", 0.19, -1.33, 0.18], ["O", 2.38, 1.74, -0.76], ["Te", 0.84, -2.42, 1.71], ["O", 2.12, -0.81, 2.15], ["Te", 1.06, 2.57, 1.66], ["O", -2.73, 1.77, -0.62], ["Te", 1.25, 2.21, -2.17], ["O", -2.76, -0.74, 2.12], ["O", 0.4, 3.55, 0.2], ["O", -0.35, -1.89, 3.04], ["Te", 3.63, 0.02, -0.32], ["Te", 1.12, -2.67, -2.23], ["O", -2.05, -1.5, -2.75], ["Te", -1.63, -0.22, 3.51]], "-2, not settled": [["O", -0.13, 0.39, -1.17], ["O", -0.15, 0.64, 1.06], ["O", 0.37, -1.32, 0.05], ["O", 2.26, 1.52, -1.23], ["Te", 1.03, -2.41, 1.53], ["O", 2.27, -0.74, 1.98], ["O", -2.58, -0.66, 1.9], ["Te", 1.24, 2.86, 1.22], ["O", -2.58, 1.98, -0.85], ["O", 0.12, 3.41, -0.24], ["Te", 1.02, 1.97, -2.61], ["O", -0.19, -1.92, 2.85], ["O", -1.77, -1.22, -2.89], ["Te", -1.48, -0.22, 3.36], ["Te", 3.72, 0.17, -0.57], ["Te", 1.27, -2.53, -2.51]]}}}, "notes": {"on all the methods": ["Charges from +2 to −2 were calculated, in a supercell of 48 atoms whose images lie 9.7 Å apart. There, at one mean-value k-point, away from Γ, VASP relaxed 29 defect structures with PBEsol, and then, with r²SCAN, the best at each charge that the defect held. A relaxation stops, often at its first step in the second functional, once it is predicted to gain under 4 meV more in the first or 8 meV in the second (16 after its first step), and that gain is counted. One that runs out of steps may have up to 50 meV left. The size correction (after Kumagai and Oba) uses a static permittivity of 19 to 24 by axis.", "Every value leaves out spin–orbit coupling, which in r²SCAN narrows the host's gap by 0.09 eV (3%).", "The host was relaxed with its symmetry kept. On a coarser k-mesh that both codes took, VASP's gap with the supercell's PAW files differs from our DFT code's in HSE06 by +0.014 eV (+0.3%), and in DD-RSH-CAM by −0.061 eV (−1.2%). The conduction-band bottom is set by our DFT code's gap, so depths below it from VASP's cells would change by as much against VASP's own.", "DD-RSH-CAM's share of exact exchange comes from the electronic permittivity in r²SCAN, and wasn't made self-consistent. Fitted to the screening in the random-phase approximation on r²SCAN's bands, its inverse range is 1.34 Å⁻¹.", "The search can miss a lower structure. In the quickest 59 settled defects of a random sample, twelve further random starting structures at each charge that they held lowered the least energy at some Fermi level by over 0.1 eV in 8, in r²SCAN's first supercell, and by up to 1.3 eV (26% of that gap). This record's search had no such random structures.", "To scale any error here, 0.1 eV is 2.4% of this crystal's gap in HSE06. The tests and other runs of ours that the methods' notes cite mostly used earlier builds of the programs."], "on r²SCAN": ["The band edges are HSE06's, by our DFT code, 4.2 eV apart, with the top placed by VASP. Aligned by the mean electrostatic potential, HSE06's valence-band top lies 0.56 eV below r²SCAN's, and its conduction-band bottom 0.20 eV above r²SCAN's, whose gap is 3.41 eV with the supercell's settings. Unless it is said below, a deep level stays put while those edges move, so its depth changes by that edge's shift.", "The defect's levels aren't settled, since at a charge of +2 a rearrangement reached the far half of the cell. Started from the same rearrangement, the perfect supercell gains nothing that matters in PBEsol, so the rearrangement is the defect's own, and reaches too far for this cell.", "The study goes on without counting those runs of the defect, so none of the numbers below is settled. As the Fermi level rises through the gap, the defect's charge goes from +2 to 0, then −2. (+2/0) lies 0.62 eV above the valence-band top and 3.55 eV below the conduction-band bottom. It takes more than one electron at once (negative U), and there the charge +1 lies 0.51 eV higher. (0/−2) lies 3.45 eV above the valence-band top and 0.71 eV below the conduction-band bottom. It takes more than one electron at once (negative U), and there the charge −1 lies 0.29 eV higher.", "At a charge of −2, it has 3 O at 1.24 to 1.37 Å, where Te had 4 O at 1.88 to 2.13 Å (of which 1 O is now 3.37 Å away), and lies 1.2 Å off the site, and 3 O atoms have moved 0.7 to 0.9 Å off their sites. At a charge of 0, it has 3 O at 1.25 to 1.36 Å, where Te had 4 O at 1.88 to 2.13 Å (of which 1 O is now 3.31 Å away), and lies 1.3 Å off the site. At a charge of +2, it has 4 O at 1.25 to 2.31 Å, where Te had 4 O at 1.88 to 2.13 Å, and lies 0.6 Å off the site, and one O atom has moved 2.1 Å off its site, and two O have formed a bond of 1.45 Å.", "Formation energy, not settled: 1.63 eV with the Fermi level in mid-gap (0.39 eV at the valence-band top and 0.20 eV at the conduction-band bottom), under the conditions of growth that favour the defect most, with chemical potentials, counted from the elements at 0 K, of −0.92 eV for C and 0.00 eV for Te, in equilibrium with solid CO₂ from the Materials Project.", "At a charge of −2 the defect can capture a hole from the valence-band top, which frees 3.16 eV. Its luminescence isn't settled, since its levels aren't, so these numbers are only for information. The atoms then move, by 7.9 amu^½ Å in mass-weighted distance, and give 1.25 eV to phonons, so the emission peaks at 1.91 eV. Of that relaxation, 0.14 eV is the correction for the cell's size, mostly for the ions' polarisation beyond it. The motion and its forces are only those within the cell. By the forces that set off that motion, the phonons' mean energy is 38 meV, and so the Huang–Rhys factor is 33. That makes the band 0.51 eV wide at half its height in the cold, and 0.65 eV at 300 K. The two states' parabolas cross 0.73 eV up, which is the classical barrier to capture without light. Any error in HSE06's gap passes into these energies. This capture is at the level (−1/−2), 3.16 eV above the valence-band top and 1.01 eV below the conduction-band bottom. That isn't among the levels above, since the state at a charge of −1 misses being stable by 0.29 eV where it comes nearest. In that state, with one unpaired electron and 59% of the atoms' spin on one Te, it has 3 O at 1.24 to 1.37 Å, where Te had 4 O at 1.88 to 2.13 Å (of which 1 O is now 3.32 Å away), and lies 1.3 Å off the site, and 2 O atoms have moved 0.7 Å off their sites.", "At a charge of +2 at least one starting structure didn't settle, or moved atoms too far out for this cell, and is left out. The search stops at a charge of −2, though the defect may have room for more electrons. So a level may be missing, and the formation energy too high where the Fermi level is high. Runs beyond it were made, but some didn't settle or moved atoms too far out for this cell. No sure result came of the search for a distortion that traps a hole at a charge of −2, so a lower state at a charge of −1 may have been missed.", "These further numbers aren't settled. Another state at a charge of +2 isn't counted, since a rearrangement reached the far half of the cell. If it is counted, then by r²SCAN's own states, at +2, +1, 0, −1 and −2, (+2/0) lies 0.81 eV above the valence-band top. At a charge of −1 the search for a trapped hole found one that is bound by 2.98 eV, but without the hole that structure relaxes in PBEsol to 0.47 eV below the counted one at −2. The distortion that traps the hole costs 0.70 eV, so that its light would peak at 0.48 eV.", "The chemical potentials rest on energies at 0 K in r²SCAN, by our DFT code, of the elements, the host and any competing phases, each relaxed within its symmetry and searched for lower magnetic states in small cells. Those phases were picked from lists of known and predicted crystals by earlier calculations and learned potentials' estimates, so one may have been missed. Unmeasured cells that seem to be only the host with a little of the guest weren't counted.", "The formation energy depends only on the difference between the two chemical potentials, and other pairs may give the same.", "The potentials depend on a compound that is made of molecules, and is counted as a solid at 0 K. If it's a gas in a real growth, the defect's cost could differ by an eV or more.", "This C has no valence electron left to give once the defect's charge is 0, so at +2 the further holes are on the host's atoms.", "Only the nearest neighbours are listed, so longer bonds may be left out."], "on HSE06": ["The defect's levels aren't settled, since at a charge of +2 a rearrangement reached the far half of the cell. Started from the same rearrangement, the perfect supercell gains nothing that matters in PBEsol, so the rearrangement is the defect's own, and reaches too far for this cell. The study goes on without counting those runs of the defect, so none of the numbers below is settled.", "Our DFT code then relaxed the perfect cell and six of the defect's structures in HSE06, on the same lattice. The perfect cell's atoms moved by up to 0.02 Å, which gained 0.09 eV, and the defect's structures were given the same moves beforehand. The valence-band top and the gap of 4.20 eV are HSE06's by our DFT code for the crystal's own cell, whose atoms were relaxed likewise, but on a k-mesh and with its symmetry kept. That widened the gap by 0.03 eV.", "At each structure's end our DFT code searched for a lower electronic state, with the net spin free. The atoms were held in that search, so it can miss a state that is lower only once they have moved. For the states that count it found none more than 0.03 eV lower.", "Its levels in HSE06 aren't settled, since not every run finished soundly.", "Counting from the valence-band top, the study from r²SCAN's energies, in HSE06's gap of 4.17 eV on r²SCAN's structure, has (+2/0) at 0.62 eV; (0/−2) at 3.45 eV.", "These further numbers aren't settled. Another state at a charge of +2 isn't counted, since a rearrangement reached the far half of the cell before the hybrid's own relaxation. A state at a charge of −2 isn't counted, since in the hybrid even the atoms far from the defect moved a long way. If they are counted, then by HSE06's own states, at +2, +1, 0, −1 and −2, (+2/0) lies 0.79 eV above the valence-band top, and (0/−2) lies 1.06 eV below the conduction-band bottom."], "on DD-RSH-CAM": ["The defect's levels aren't settled, since at a charge of +2 a rearrangement reached the far half of the cell. Started from the same rearrangement, the perfect supercell gains nothing that matters in PBEsol, so the rearrangement is the defect's own, and reaches too far for this cell. The study goes on without counting those runs of the defect, so none of the numbers below is settled.", "Our DFT code then relaxed the perfect cell and six of the defect's structures in DD-RSH-CAM, on the same lattice. The perfect cell's atoms moved by up to 0.05 Å, which gained 0.74 eV, and the defect's structures were given the same moves beforehand. The valence-band top and the gap of 4.97 eV are DD-RSH-CAM's by our DFT code for the crystal's own cell, whose atoms were relaxed likewise, but on a k-mesh and with its symmetry kept. That widened the gap by 0.08 eV. DD-RSH-CAM's share of exact exchange falls from 100% at short range to 20% at long range, which is the inverse of the crystal's electronic permittivity, and is half way between at 0.4 Å.", "At each structure's end our DFT code searched for a lower electronic state, with the net spin free. The atoms were held in that search, so it can miss a state that is lower only once they have moved. For the states that count it found none more than 0.03 eV lower.", "Its levels in DD-RSH-CAM aren't settled, since not every run finished soundly.", "Counting from the valence-band top, the study from r²SCAN's energies, in HSE06's gap of 4.2 eV, has (+2/0) at 0.62 eV; (0/−2) at 3.45 eV. That puts (+2/0) 3.55 eV and (0/−2) 0.71 eV below HSE06's conduction-band bottom.", "These further numbers aren't settled. Another state at a charge of +2 isn't counted, since a rearrangement reached the far half of the cell before the hybrid's own relaxation. A state at a charge of −2 isn't counted, since in the hybrid even the atoms far from the defect moved a long way. If they are counted, then by DD-RSH-CAM's own states, at +2, +1, 0, −1 and −2, (+2/0) lies 1.25 eV above the valence-band top, and (0/−2) lies 1.39 eV below the conduction-band bottom."]}, "run_times": ["HSE06 single point, with a search for lower states, in our DFT code (48 atoms): 433 s on 8 vCPUs (Intel Xeon).", "HSE06 relaxation, with a search for lower states, in our DFT code, 7 runs (48 atoms): 136 to 2,063 s each on 8 vCPUs (AMD EPYC, Intel Xeon).", "HSE06 band edges of the host in our DFT code (12 atoms): 13 s on 16 vCPUs (AMD EPYC).", "HSE06 relaxation of the host's own cell in our DFT code (12 atoms): 64 s on 8 vCPUs (Intel Xeon).", "HSE06 band edges of the host in our DFT code (12 atoms): 73 s on 8 vCPUs (Intel Xeon).", "DD-RSH-CAM single point, with a search for lower states, in our DFT code (48 atoms): 391 s on 8 vCPUs (Intel Xeon).", "DD-RSH-CAM relaxation, with a search for lower states, in our DFT code, 7 runs (48 atoms): 320 to 2,340 s each on 8 vCPUs (AMD EPYC, Intel Xeon).", "DD-RSH-CAM band edges of the host in our DFT code (12 atoms): 32 s on 16 vCPUs (AMD EPYC).", "DD-RSH-CAM relaxation of the host's own cell in our DFT code (12 atoms): 380 s on 8 vCPUs (Intel Xeon).", "DD-RSH-CAM band edges of the host in our DFT code (12 atoms): 66 s on 8 vCPUs (AMD EPYC)."]}